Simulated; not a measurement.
{"formula": "KSc(C2O4)2·2H2O", "space_group": "P6_222", "property": "spin–orbit splittings at the band edges", "method": {"name": "r²SCAN with spin–orbit coupling", "program": "dft", "known_error": "In our tests on 11 semiconductors with no atom heavier than tellurium, r²SCAN's split-off energies were typically 5% under the measured ones (in Carrier and Wei, arXiv:cond-mat/0403409), while its gaps are usually too narrow, and its spin splittings have had only one test against measurement (Sakano et al., arXiv:1205.3005)."}, "notes": ["The bands, and so the gap, were made self-consistent with spin–orbit coupling, with no atom moved.", "The remaining notes are on the crystal's structure and ground state.", "The gap in r²SCAN+rVV10 is typically 20 to 30% too narrow, by our tests."], "values": {"r²SCAN_gap_without_the_coupling_eV": 3.78, "r²SCAN_gap_with_the_coupling_eV": 3.78, "valence_top_at": "H", "conduction_bottom_at": "A", "valence_spin_splitting_meV": 0, "conduction_spin_splitting_meV": 0, "conduction_spin_splitting_coefficient_α_eV_Å": "under 0.05"}, "structure": {"cell": {"a": 8.764, "c": 11.54}, "sites": [["K", "3a", 0, 0, 0], ["Sc", "3c", 0.5, 0, 0], ["H", "12k", 0.0989, 0.3449, 0.1841], ["C", "6j", 0.2084, 0.4168, 0.5], ["C", "6j", 0.3091, 0.6182, 0.5], ["O", "6h", 0.229, 0, 0.5], ["O", "12k", 0.079, 0.3422, 0.5666], ["O", "12k", 0.2417, 0.552, 0.7746]], "relaxed_in": "r²SCAN+rVV10", "starting_structure": "a calculated one from the Materials Project"}, "ground_state": {"method": "r²SCAN+rVV10", "program": "dft", "energy_above_hull_meV_per_atom": 62, "magnetic_order": "none"}, "notes_on_the_results": {"notes": ["Without the coupling, the conduction edge at A has three levels within 169 meV. With it, the second pair of levels there lies 168 meV higher than the first, and the third 170 meV higher. The closest fit to one threefold level has a split-off energy of 1.7 meV. That doesn't count as a value, since unrelated levels can fit so small an energy by chance.", "Without the coupling, the valence edge isn't a threefold level that lies clear of the other bands, so it gets no split-off energy.", "Spins at the valence edge: the band's two branches lie within 1 meV of each other. The edge is a valley away from the k-points at which time reversal makes them meet, so it has no linear coefficient.", "Spins at the conduction edge: the band's two branches lie within 1 meV of each other. Near A they have no splitting that is linear in k, or one with a coefficient under 0.05 eV Å."]}, "run_times": {"this_property": ["r²SCAN single point (60 atoms, 18 k-points): 40 s on 4 vCPUs (AMD EPYC).", "r²SCAN single point (60 atoms, 100 k-points): 24 s on 16 vCPUs (AMD EPYC).", "r²SCAN single point with band energies, 2 runs (60 atoms, 18 k-points): 35 s (bands at 28 k-points) and 41 s (bands at 30 k-points) on 16 vCPUs (AMD EPYC).", "r²SCAN+SOC single point with band energies (60 atoms, 18 k-points, with a search for the band edges over many further k-points): 2.9 min on 16 vCPUs (AMD EPYC).", "Together these used 76 vCPU-minutes."]}}